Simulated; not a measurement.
{"formula": "La3O3(AsO4)", "space_group": "C2/m", "property": "relaxed structure and formation energy", "method": {"name": "r²SCAN", "program": "dft", "known_error": "On oxides and halides in our tests, it missed measured formation enthalpies by 0.07 eV per atom and volumes by 1% on average. Its competing phases and elements may have used any of our builds. Put on one zero, their energies agreed within 0.13 meV per atom in nine of ten, but about one magnetic run in fifty ended in another state."}, "notes": ["A learned potential took the relaxation's first steps, and DFT finished it. No distortion of lower symmetry was looked for, except any that an order of spins or orbitals brings, so the crystal may be unstable against one.", "The hull is built from a list of measured and predicted phases of these elements, in the same method. Most of those were relaxed by a learned potential and then loosely by DFT, which in a few left the potential's cell as it was.", "A label such as La1 counts that element's sites, in the structure's order.", "The formation energy is relative to double hcp La, black As (not its usual form) and O₂ molecules.", "The gap in r²SCAN is typically 20 to 30% too narrow, by our tests."], "structure": {"cell": {"a": 13.391, "b": 13.754, "c": 12.674, "beta": 108.67}, "sites": [["La", "4g", 0, 0.1915, 0], ["La", "8j", 0.0039, 0.1747, 0.3132], ["La", "8j", 0.1525, 0.326, 0.5539], ["La", "8j", 0.1775, 0.3439, 0.2278], ["La", "8j", 0.1816, 0.3422, 0.8904], ["As", "4i", 0.1631, 0, 0.8823], ["As", "4i", 0.1671, 0, 0.2606], ["As", "4i", 0.4985, 0, 0.682], ["O", "4h", 0, 0.2163, 0.5], ["O", "4i", 0.0662, 0, 0.3161], ["O", "4i", 0.1928, 0, 0.7617], ["O", "4i", 0.2777, 0, 0.9893], ["O", "4i", 0.279, 0, 0.3737], ["O", "4i", 0.385, 0, 0.7149], ["O", "4i", 0.3968, 0, 0.201], ["O", "8j", 0.002, 0.3975, 0.3901], ["O", "8j", 0.0016, 0.2855, 0.1645], ["O", "8j", 0.0958, 0.1018, 0.8891], ["O", "8j", 0.1587, 0.1022, 0.1842], ["O", "8j", 0.1626, 0.2446, 0.7222], ["O", "8j", 0.1694, 0.274, 0.056], ["O", "8j", 0.173, 0.2514, 0.3877]], "relaxed_in": "r²SCAN", "before_relaxation": {"source": "a guess, made by putting other elements into another crystal's structure, and relaxing or resizing it with learned potentials", "space_group": "C2/m", "cell": {"a": 13.393, "b": 13.774, "c": 12.658, "beta": 108.63}, "sites": [["La", "4g", 0, 0.1906, 0], ["La", "8j", 0.0036, 0.1749, 0.3139], ["La", "8j", 0.1532, 0.3263, 0.5539], ["La", "8j", 0.1771, 0.344, 0.2276], ["La", "8j", 0.1812, 0.3419, 0.89], ["As", "4i", 0.1621, 0, 0.8834], ["As", "4i", 0.1665, 0, 0.2592], ["As", "4i", 0.4981, 0, 0.6814], ["O", "4h", 0, 0.216, 0.5], ["O", "4i", 0.0673, 0, 0.3174], ["O", "4i", 0.1935, 0, 0.7634], ["O", "4i", 0.2757, 0, 0.9918], ["O", "4i", 0.2793, 0, 0.3714], ["O", "4i", 0.3825, 0, 0.7106], ["O", "4i", 0.3989, 0, 0.1999], ["O", "8j", 0.0011, 0.3971, 0.3901], ["O", "8j", 0.0017, 0.2853, 0.1646], ["O", "8j", 0.0942, 0.1018, 0.8886], ["O", "8j", 0.1578, 0.1023, 0.1827], ["O", "8j", 0.1629, 0.2444, 0.7221], ["O", "8j", 0.1697, 0.2737, 0.0557], ["O", "8j", 0.1726, 0.2518, 0.388]]}}, "values": {"formation_energy_eV_per_atom": -3.129, "energy_above_hull_meV_per_atom": 0, "cohesive_energy_eV_per_atom": 6.27, "band_gap_eV": 4.31, "gap_is_direct": true, "least_direct_gap_eV": 4.31, "density_g_per_cm3": 5.44, "volume_Å3_per_atom": 16.75, "magnetic_order": "none", "dimensions_of_bonding": 3, "is_polar": false, "nearest_neighbours_Å": {"As–O": 1.68, "La–O": 2.34}, "neighbours": {"La1": "8 O (6 at 2.43 to 2.51 and 2 at 2.88 Å)", "La2 and La4": "6 O at 2.34 to 2.74 Å [distorted LaO₆ trigonal prism; more O from 3.18 Å]", "La3 and La5": "7 O at 2.35 to 2.71 Å [more O from 3.46 Å]", "As1, As2 and As3": "4 O at 1.68 to 1.71 Å [AsO₄ tetrahedron, angles 105 to 114°]", "O1": "4 La at 2.45 Å", "O2, O3, O4, O5, O6, O7, O8 and O10": "1 As at 1.68 to 1.71 Å and 2 La at 2.49 to 2.74 Å", "O9, O13 and O14": "4 La at 2.35 to 2.48 Å", "O11": "1 As at 1.69 Å and 2 La at 2.71 and 2.88 Å", "O12": "4 La (1 at 2.34, 2 at 2.37 and 1 at 2.46 Å)"}, "shortest_distances_of_other_pairs_Å": {"La–La": 3.69}, "lowest_mixture_of_other_formulas": [{"formula": "LaAsO4", "space_group": "P2_1/c", "share_of_atoms": 0.545, "formation_energy_eV_per_atom": -2.608, "structure_is_from": "the Materials Project"}, {"formula": "La2O3", "space_group": "P-3m1", "share_of_atoms": 0.455, "formation_energy_eV_per_atom": -3.683, "structure_is_from": "the Materials Project"}], "energy_above_that_mixture_meV_per_atom": -32}, "notes_on_the_results": {"notes": ["Through its 6 to 8 O, each La shares a face with 0 to 1 La, edges with 4 to 8 La, and corners with 0 to 4 La and 2 to 4 As. Through its 4 O, each As shares corners with 8 La.", "Another structure of this formula, one built by analogy with a form of La₃SbO₇, in space group Cmcm, lies 92 meV per atom above the crystal.", "The relaxed crystal is itself among the listed phases, one built by analogy with a form of La₃PO₇.", "No moments survive from a start with parallel spins.", "The band gap is direct, at Γ."]}, "run_times": {"relaxation_and_ground_state": ["The learned potential PET-MAD, first guess at the structure, which DFT may not use (66 atoms): 13 s on 4 vCPUs (Intel Xeon).", "r²SCAN single point, 2 runs (66 atoms): 16 s (12 k-points, spin-polarised) and 21 s (45 k-points) on 16 vCPUs (AMD EPYC).", "r²SCAN relaxation (66 atoms, 12 k-points, 7 steps): 18 s on 16 vCPUs (AMD EPYC).", "r²SCAN single point with band energies, 3 runs (66 atoms, 12 k-points): from 11 s (bands at 5 k-points) to 48 s (bands at 36 k-points) on 16 vCPUs, summing to 86 s.", "Together these used 38 vCPU-minutes."]}}